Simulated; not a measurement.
{"title": "V dissolved in hexagonal MoC", "series": ["Guests in hexagonal MoC, between the sites", "Guests in hexagonal MoC, on the Mo site", "V in conducting carbides, between the sites", "V in conducting carbides, on a metal's site"], "method": "Plane-wave PAW DFT in our DFT code, in a neutral periodic cell of the ideal crystal, of fixed size, at 0 K, with no zero-point energy or spin–orbit coupling. The learned potential PET-OMat-S 1.0 proposed starting structures, and gives none of the values. r²SCAN relaxed them with quicker settings: a 2×2×2 k-mesh, a smearing of 0.2 eV, coarser grids, larger cores for a host's late metals, and plane waves that fade out around 390 eV. r²SCAN's energies are single points at those structures, on a 6×6×6 mesh (interpolated from a coarser one) with that cutoff at 450 eV and a search for lower electronic and magnetic states, and are extrapolated from a smearing of 0.1 eV to none. PBEsol, RPBE and optB86b-vdW gave single points on the coarse mesh, with spin only where r²SCAN has moments and with those structures stretched to each one's own lattice, and take r²SCAN's correction for the mesh.", "definitions": "A solution energy is that of putting one guest atom in the crystal, and is positive where that costs energy. The guest comes from body-centred cubic V. A removed host atom goes to a reservoir at either of two limits. Each is where the host meets that pure element (body-centred cubic Mo; diamond) or, if that comes first, where the other element's vacancies cost nothing. Each method has its own limits, which are named as in r²SCAN. These are outer bounds, which ignore antisites, the host's other compounds and any that the guest would form. A relaxation volume is by how much the defect would swell the crystal at a fixed shape (which the bulk modulus also assumes), from the cell's pressure. The strain energy is roughly what that swelling would take off the solution energy, and hasn't been taken off. A route's highest saddle includes the making of any vacancy, and so is its activation energy in equilibrium, along its easiest direction. Routes and sites that aren't listed aren't compared, and may be lower.", "known_errors": "These solution energies haven't been checked against measurements. Interstitials' barriers in compounds haven't been checked against measurements. In compounds, activation energies were on average 51% off the measured ones, and 9 of 10 were too high. That misses our mark for the values. In tests, a final mesh 1.6 times as dense moved 9 solution energies by 0.03 eV on average (0.9% of their size, and 0.06 eV at most). Cells of twice the size moved 15 solution energies by 0.05 eV on average (1.4% of their size, and 0.19 eV at most). VASP in our DFT code's place moved 9 solution energies by 0.01 eV on average (0.3% of their size, and 0.03 eV at most).", "host": {"name": "hexagonal MoC", "structure": "WC type", "space_group": "P-6m2 (187)", "r²SCAN lattice constants, Å": [2.912, 2.912, 2.817], "r²SCAN bulk modulus, GPa": 365, "supercell": "128 sites, at least 11.27 Å from their images", "formation energy, eV per atom": {"r²SCAN": -0.21, "PBEsol": -0.23, "RPBE": -0.18, "optB86b-vdW": -0.23}, "r²SCAN mean Bader charges, e": {"Mo": 1.34, "C": -1.34}, "r²SCAN chemical potentials, in eV from the pure elements'": {"Mo-rich": {"Mo": 0.0, "C": -0.43}, "C-rich": {"Mo": -0.43, "C": 0.0}}}, "sites": {"on the Mo site": {"solution energy, eV": {"against pure Mo": {"r²SCAN": 0.04, "PBEsol": 0.12, "RPBE": 0.07, "optB86b-vdW": 0.08}, "Mo-rich": {"r²SCAN": 0.04, "PBEsol": 0.12, "RPBE": 0.07, "optB86b-vdW": 0.08}, "C-rich": {"r²SCAN": -0.39, "PBEsol": -0.33, "RPBE": -0.29, "optB86b-vdW": -0.37}}, "agreement": "r²SCAN, PBEsol, RPBE and optB86b-vdW put its value against pure Mo from 0.04 to 0.12 eV.", "in r²SCAN": {"guest's nearest atoms' distances, Å": {"C": [2.18, 2.18, 2.18, 2.18, 2.18, 2.18], "Mo": [2.79, 2.79]}, "guest's Bader charge, e": 1.45, "guest's Bader volume, Å³": 8.3, "guest's moment, μB": 0.0, "relaxation volume, Å³": -2.2, "those distances in the perfect crystal, Å": {"C": [2.19, 2.19, 2.19, 2.19, 2.19, 2.19], "Mo": [2.82, 2.82]}, "guest's distance from the site, Å": 0.0, "largest move of a host atom, Å": 0.02, "strain energy of the fixed cell, eV": 0.0, "atoms around the guest (x y z from it, Å)": "C 1.44 -0.83 1.40; C 1.44 -0.83 -1.40; C -1.44 -0.83 -1.40; C -1.44 -0.83 1.40; C 0.00 1.67 -1.40; C 0.00 1.67 1.40; Mo 0.00 0.00 2.79; Mo 0.00 0.00 -2.79; Mo 1.45 -2.51 0.00; Mo 2.90 0.00 0.00; Mo -1.45 -2.51 0.00; Mo -2.90 0.00 0.00; Mo 1.45 2.51 0.00; Mo -1.45 2.51 0.00"}}, "added, as an interstitial": {"solution energy, eV": {"r²SCAN": 6.47, "PBEsol": 6.28, "RPBE": 6.32, "optB86b-vdW": 6.31}, "agreement": "r²SCAN, PBEsol, RPBE and optB86b-vdW put it from 6.28 to 6.47 eV, a spread of 3% of r²SCAN's value.", "in r²SCAN": {"form": "The guest lies off the sites, 0.88 Å from the nearest. Empty or shared site: C (0.9 Å from the guest). An atom of C (2.2 Å from the guest) lies off the sites, 1.61 Å from an atom of C.", "guest's nearest atoms' distances, Å": {"C": [2.17, 2.19, 2.19], "Mo": [2.25, 2.26, 2.27, 2.27]}, "guest's Bader charge, e": 0.7, "guest's Bader volume, Å³": 8.7, "guest's moment, μB": 0.0, "relaxation volume, Å³": 14.3, "atoms around the guest (x y z from it, Å)": "C 1.47 -1.60 0.00; C 1.45 1.63 0.00; C -1.48 1.62 0.00; Mo -1.66 -0.03 -1.53; Mo -1.66 -0.03 1.53; Mo 1.63 0.01 -1.58; Mo 1.63 0.01 1.58; Mo -0.02 2.47 -1.41; Mo -0.02 2.47 1.41; Mo -0.05 -2.52 -1.43; Mo -0.05 -2.52 1.44; C -0.04 -0.87 -2.84; C -0.04 -0.87 2.84; C 2.93 -0.94 0.00; C -3.00 -0.89 0.00", "strain energy of the fixed cell, eV": 0.18}}}, "compared": {"Mo-rich": {"lowest of these sites": {"r²SCAN": "Mo site", "PBEsol": "Mo site", "RPBE": "Mo site", "optB86b-vdW": "Mo site"}, "each route's highest saddle over the guest on its lowest site, eV": {"as an interstitial": {"r²SCAN": 8.18, "PBEsol": 7.87, "RPBE": 7.88, "optB86b-vdW": 7.9}, "by Mo vacancies": {"r²SCAN": 8.72, "PBEsol": 9.21, "RPBE": 8.27, "optB86b-vdW": 8.93}}, "lowest of these routes": {"r²SCAN": "as an interstitial", "PBEsol": "as an interstitial", "RPBE": "as an interstitial", "optB86b-vdW": "as an interstitial"}}, "C-rich": {"lowest of these sites": {"r²SCAN": "Mo site", "PBEsol": "Mo site", "RPBE": "Mo site", "optB86b-vdW": "Mo site"}, "each route's highest saddle over the guest on its lowest site, eV": {"as an interstitial": {"r²SCAN": 8.61, "PBEsol": 8.32, "RPBE": 8.25, "optB86b-vdW": 8.35}, "by Mo vacancies": {"r²SCAN": 8.29, "PBEsol": 8.76, "RPBE": 7.9, "optB86b-vdW": 8.48}}, "lowest of these routes": {"r²SCAN": "by Mo vacancies", "PBEsol": "as an interstitial", "RPBE": "by Mo vacancies", "optB86b-vdW": "as an interstitial"}}}, "run_times": ["r²SCAN relaxation of the perfect supercell, in our DFT code (128 atoms): 54 s on 16 vCPUs (AMD EPYC).", "r²SCAN single points at the full cutoff, on the fine mesh with a search for lower electronic states, and on the coarse mesh, in our DFT code (128 atoms): 450 s on 16 vCPUs (AMD EPYC).", "single points in PBEsol, RPBE, optB86b-vdW, in our DFT code (128 atoms): 96 s on 8 vCPUs (AMD EPYC).", "relaxations of a reference crystal or molecule in each functional, in our DFT code, 8 runs (1 to 8 atoms): 5 to 15 s each on 8 vCPUs (AMD EPYC).", "a search for single sites' forms with the learned potential PET-OMat-S 1.0, which only proposes structures (128 atoms): 124 s on 4 vCPUs (AMD EPYC).", "r²SCAN relaxations of one site, in our DFT code (128 atoms): 198 s on 8 vCPUs (AMD EPYC 9755).", "r²SCAN single points at the full cutoff, on the fine mesh with a search for lower electronic states, and on the coarse mesh, in our DFT code, 4 runs (128 to 129 atoms): 32 to 42 s each on one H100.", "single points in PBEsol, RPBE, optB86b-vdW, in our DFT code, 2 runs (128 to 129 atoms): 11 to 21 s each on one H100.", "a search for forms and paths with the learned potential PET-OMat-S 1.0, which only proposes structures (129 atoms): 529 s on 8 vCPUs (Intel Xeon).", "a stretch of the search for the lowest path, which is many r²SCAN relaxations and elastic bands, in our DFT code (129 atoms): 735 s on one H100."]}